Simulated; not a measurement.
{"material": "amorphous Al₀.₆Si₀.₄O₁.₀₃N₀.₄₄ on GaN", "family": "amorphous insulators on GaN and silicon carbide", "design": {"channel": "GaN", "host": "Al", "guest": "Si", "share": 0.4, "nitrogen": 0.3}, "what": "one periodic stack of amorphous Al₀.₆Si₀.₄O₁.₀₃N₀.₄₄ and GaN(0001), with two interfaces", "formula": "Al33Ga120H18N147O62Si22", "method": "Quenched from the melt with the learned potential PET-MAD, and partly relaxed in r²SCAN with the channel's inner planes held. The barriers use this stack's line-up, HSE06 edges for the channel, and dielectric-dependent PBE0 edges for the vibrating glass. The channel is two mirrored halves, whose backs are capped with hydrogen and face each other across a gap.", "check_against_measurements": {"summary": "Barriers for holes were compared with 18 photoemission values from three groups, mostly of simple oxides on GaN. A change of insulator within one group's values was 0.63 eV off, against 1.03 eV for predicting no change, but among the metal oxides alone it was hardly better than predicting no change. Barriers for electrons failed the same check (1.6 eV off, no better than no change), and oxynitrides, the interface's own dipole and the other properties are unchecked.", "properties": {"barrier for holes": {"bar": "missed, with an error in a change of 0.63 eV, where 0.5 was allowed and predicting no change gives 1.03", "least_change_taken_as_resolved": "0.65 eV"}}, "failed": {"barrier for electrons": "an error in a change of 1.63 eV, against a bar of 0.50 and 1.60 for predicting no change"}}, "known_limit": "Against 12 measured cases on GaN and SiC, ten of this method's conduction edges were within about 0.8 eV, as often high as low. MgO's was about 3 eV too low, and that of an oxide of Al and Ti 1.5 eV too high. So a change in the barrier for electrons between insulators was no better than predicting none.", "caveats": ["By our own rule, a cell is partly crystallised if its cations' strongest Bragg peak is over half a perfect crystal's. Glassy ones have 0.15 to 0.4 of it, and some lie between.", "The hybrid's gaps of these glasses can miss those of real films by about 2 eV either way. Silica's is 9.9 eV against a measured 8.9 (Afanas'ev and Stesmans, 2000), and MgO's barriers on GaN are 2.3 eV for holes and 0.1 for electrons, against a measured 1.2 and 2.8 (Supardan and colleagues, 2019)."], "against_photoemission": "This very pair wasn't compared. In the check's Al₂O₃ on GaN, the insulator's conduction edge over the channel's valence edge is 0.13 eV above the median of 3 series of measurements (whose values span 0.8 eV), and the barrier for holes is within 0.1 eV of the median of 2 series of measurements (whose values span 0.8 eV). In the check's Al₀.₆₄Ti₀.₃₆O₁.₆₈ on GaN, the insulator's conduction edge over the channel's valence edge is 1.55 eV above one group's measured value, and the barrier for holes is 0.66 eV above one group's measured value. Nitrogen moves the valence edge, and this design may miss by another amount.", "quench_ps": 13.8, "partly_crystallised": false, "strongest_bragg_peak_of_the_cations": 0.235, "barriers_ev": {"electrons": 2.143, "holes": 0.998}, "r2scan_gap_at_one_k_point_ev": 1.219, "largest_force_left_ev_angstrom": 0.111, "structure_from_learned_potential": {"lattice_angstrom": [[9.567, 5.524, 0.0], [-9.567, 5.524, 0.0], [0.0, 0.0, 46.858]], "sites_fractional": [["Ga", 0.9909, 0.4947, 0.5985], ["Ga", 0.1661, 0.8331, 0.5988], ["Ga", 0.0003, 0.9991, 0.5955], ["Ga", 0.1663, 0.331, 0.5994], ["Ga", 0.3331, 0.6679, 0.5948], ["Ga", 0.3323, 0.1659, 0.597], ["Ga", 0.5034, 0.5047, 0.6026], ["Ga", 0.6699, 0.8391, 0.5977], ["Ga", 0.4969, 0.9985, 0.5982], ["Ga", 0.6621, 0.328, 0.6038], ["Ga", 0.8282, 0.6644, 0.6015], ["Ga", 0.8351, 0.1656, 0.5959], ["N", 0.1611, 0.6624, 0.5851], ["N", 0.3316, 0.9998, 0.5842], ["N", 0.1675, 0.1667, 0.5838], ["N", 0.3341, 0.4986, 0.5862], ["N", 0.5013, 0.836, 0.5834], ["N", 0.5005, 0.3363, 0.5873], ["N", 0.6669, 0.6684, 0.5858], ["N", 0.8354, 0.0008, 0.583], ["N", 0.6655, 0.1655, 0.5858], ["N", 0.8237, 0.4966, 0.5864], ["N", 0.9967, 0.828, 0.5853], ["N", 0.0023, 0.334, 0.5848], ["Ga", 0.1651, 0.6659, 0.5432], ["Ga", 0.333, 0.9998, 0.5429], ["Ga", 0.1671, 0.1671, 0.5426], ["Ga", 0.3341, 0.4988, 0.5438], ["Ga", 0.5012, 0.8346, 0.5425], ["Ga", 0.5015, 0.3349, 0.5446], ["Ga", 0.667, 0.6664, 0.5441], ["Ga", 0.8331, 0.9997, 0.5421], ["Ga", 0.666, 0.1672, 0.5438], ["Ga", 0.8309, 0.4995, 0.5444], ["Ga", 0.999, 0.8314, 0.5435], ["Ga", 0.0011, 0.3339, 0.5432], ["N", 0.0, 0.5, 0.5297], ["N", 0.1667, 0.8333, 0.5297], ["N", 0.0, 0.0, 0.5297], ["N", 0.1667, 0.3333, 0.5297], ["N", 0.3333, 0.6667, 0.5297], ["N", 0.3333, 0.1667, 0.5297], ["N", 0.5, 0.5, 0.5297], ["N", 0.6667, 0.8333, 0.5297], ["N", 0.5, 0.0, 0.5297], ["N", 0.6667, 0.3333, 0.5297], ["N", 0.8333, 0.6667, 0.5297], ["N", 0.8333, 0.1667, 0.5297], ["Ga", 0.0, 0.5, 0.4879], ["Ga", 0.1667, 0.8333, 0.4879], ["Ga", 0.0, 0.0, 0.4879], ["Ga", 0.1667, 0.3333, 0.4879], ["Ga", 0.3333, 0.6667, 0.4879], ["Ga", 0.3333, 0.1667, 0.4879], ["Ga", 0.5, 0.5, 0.4879], ["Ga", 0.6667, 0.8333, 0.4879], ["Ga", 0.5, 0.0, 0.4879], ["Ga", 0.6667, 0.3333, 0.4879], ["Ga", 0.8333, 0.6667, 0.4879], ["Ga", 0.8333, 0.1667, 0.4879], ["N", 0.1667, 0.6667, 0.4743], ["N", 0.3333, 1.0, 0.4743], ["N", 0.1667, 0.1667, 0.4743], ["N", 0.3333, 0.5, 0.4743], ["N", 0.5, 0.8333, 0.4743], ["N", 0.5, 0.3333, 0.4743], ["N", 0.6667, 0.6667, 0.4743], ["N", 0.8333, 1.0, 0.4743], ["N", 0.6667, 0.1667, 0.4743], ["N", 0.8333, 0.5, 0.4743], ["N", 0.0, 0.8333, 0.4743], ["N", 1.0, 0.3333, 0.4743], ["Ga", 0.1667, 0.6667, 0.4325], ["Ga", 0.3333, 1.0, 0.4325], ["Ga", 0.1667, 0.1667, 0.4325], ["Ga", 0.3333, 0.5, 0.4325], ["Ga", 0.5, 0.8333, 0.4325], ["Ga", 0.5, 0.3333, 0.4325], ["Ga", 0.6667, 0.6667, 0.4325], ["Ga", 0.8333, 1.0, 0.4325], ["Ga", 0.6667, 0.1667, 0.4325], ["Ga", 0.8333, 0.5, 0.4325], ["Ga", 0.0, 0.8333, 0.4325], ["Ga", 1.0, 0.3333, 0.4325], ["N", 0.0, 0.5, 0.4188], ["N", 0.1667, 0.8333, 0.4188], ["N", 0.0, 0.0, 0.4188], ["N", 0.1667, 0.3333, 0.4188], ["N", 0.3333, 0.6667, 0.4188], ["N", 0.3333, 0.1667, 0.4188], ["N", 0.5, 0.5, 0.4188], ["N", 0.6667, 0.8333, 0.4188], ["N", 0.5, 0.0, 0.4188], ["N", 0.6667, 0.3333, 0.4188], ["N", 0.8333, 0.6667, 0.4188], ["N", 0.8333, 0.1667, 0.4188], ["Ga", 0.0, 0.5, 0.3771], ["Ga", 0.1667, 0.8333, 0.3771], ["Ga", 0.0, 0.0, 0.3771], ["Ga", 0.1667, 0.3333, 0.3771], ["Ga", 0.3333, 0.6667, 0.3771], ["Ga", 0.3333, 0.1667, 0.3771], ["Ga", 0.5, 0.5, 0.3771], ["Ga", 0.6667, 0.8333, 0.3771], ["Ga", 0.5, 0.0, 0.3771], ["Ga", 0.6667, 0.3333, 0.3771], ["Ga", 0.8333, 0.6667, 0.3771], ["Ga", 0.8333, 0.1667, 0.3771], ["N", 0.1667, 0.6667, 0.3634], ["N", 0.3333, 1.0, 0.3634], ["N", 0.1667, 0.1667, 0.3634], ["N", 0.3333, 0.5, 0.3634], ["N", 0.5, 0.8333, 0.3634], ["N", 0.5, 0.3333, 0.3634], ["N", 0.6667, 0.6667, 0.3634], ["N", 0.8333, 1.0, 0.3634], ["N", 0.6667, 0.1667, 0.3634], ["N", 0.8333, 0.5, 0.3634], ["N", 0.0, 0.8333, 0.3634], ["N", 1.0, 0.3333, 0.3634], ["H", 0.3333, 1.0, 0.3416], ["H", 0.1667, 0.1667, 0.3416], ["H", 0.3333, 0.5, 0.3416], ["H", 0.5, 0.8333, 0.3416], ["H", 0.6667, 0.6667, 0.3416], ["H", 0.6667, 0.1667, 0.3416], ["H", 0.8333, 0.5, 0.3416], ["H", 0.0, 0.8333, 0.3416], ["H", 1.0, 0.3333, 0.3416], ["Ga", 0.0009, 0.5042, 0.9992], ["Ga", 0.1623, 0.8357, 0.9982], ["Ga", 0.0025, 0.9998, 0.001], ["Ga", 0.1593, 0.3294, 0.9999], ["Ga", 0.3356, 0.6634, 0.9959], ["Ga", 0.3418, 0.1677, 0.9977], ["Ga", 0.5037, 0.5001, 0.004], ["Ga", 0.669, 0.8338, 0.0016], ["Ga", 0.4944, 0.9938, 0.0], ["Ga", 0.6679, 0.3357, 0.9973], ["Ga", 0.8352, 0.668, 0.999], ["Ga", 0.8379, 0.1706, 0.0057], ["N", 0.1717, 0.671, 0.0119], ["N", 0.3334, 0.9978, 0.0136], ["N", 0.1712, 0.168, 0.0119], ["N", 0.3287, 0.4945, 0.013], ["N", 0.4994, 0.8327, 0.0134], ["N", 0.5044, 0.3327, 0.0141], ["N", 0.6719, 0.6697, 0.0157], ["N", 0.8366, 0.0035, 0.0138], ["N", 0.6649, 0.165, 0.0106], ["N", 0.8321, 0.4994, 0.0134], ["N", 0.9977, 0.8336, 0.0147], ["N", 0.0004, 0.3375, 0.0154], ["Ga", 0.1683, 0.6681, 0.0541], ["Ga", 0.3323, 0.999, 0.0551], ["Ga", 0.1682, 0.1673, 0.0548], ["Ga", 0.3324, 0.5001, 0.0551], ["Ga", 0.4988, 0.8324, 0.0552], ["Ga", 0.5005, 0.3326, 0.0554], ["Ga", 0.6688, 0.6673, 0.0563], ["Ga", 0.8338, 0.999, 0.0562], ["Ga", 0.6649, 0.167, 0.0556], ["Ga", 0.8332, 0.5004, 0.0548], ["Ga", 0.9996, 0.8324, 0.0557], ["Ga", 0.0018, 0.3359, 0.0567], ["N", 0.0, 0.5, 0.0691], ["N", 0.1667, 0.8333, 0.0691], ["N", 0.0, 0.0, 0.0691], ["N", 0.1667, 0.3333, 0.0691], ["N", 0.3333, 0.6667, 0.0691], ["N", 0.3333, 0.1667, 0.0691], ["N", 0.5, 0.5, 0.0691], ["N", 0.6667, 0.8333, 0.0691], ["N", 0.5, 0.0, 0.0691], ["N", 0.6667, 0.3333, 0.0691], ["N", 0.8333, 0.6667, 0.0691], ["N", 0.8333, 0.1667, 0.0691], ["Ga", 0.0, 0.5, 0.1109], ["Ga", 0.1667, 0.8333, 0.1109], ["Ga", 0.0, 0.0, 0.1109], ["Ga", 0.1667, 0.3333, 0.1109], ["Ga", 0.3333, 0.6667, 0.1109], ["Ga", 0.3333, 0.1667, 0.1109], ["Ga", 0.5, 0.5, 0.1109], ["Ga", 0.6667, 0.8333, 0.1109], ["Ga", 0.5, 0.0, 0.1109], ["Ga", 0.6667, 0.3333, 0.1109], ["Ga", 0.8333, 0.6667, 0.1109], ["Ga", 0.8333, 0.1667, 0.1109], ["N", 0.1667, 0.6667, 0.1245], ["N", 0.3333, 1.0, 0.1245], ["N", 0.1667, 0.1667, 0.1245], ["N", 0.3333, 0.5, 0.1245], ["N", 0.5, 0.8333, 0.1245], ["N", 0.5, 0.3333, 0.1245], ["N", 0.6667, 0.6667, 0.1245], ["N", 0.8333, 1.0, 0.1245], ["N", 0.6667, 0.1667, 0.1245], ["N", 0.8333, 0.5, 0.1245], ["N", 0.0, 0.8333, 0.1245], ["N", 1.0, 0.3333, 0.1245], ["Ga", 0.1667, 0.6667, 0.1663], ["Ga", 0.3333, 1.0, 0.1663], ["Ga", 0.1667, 0.1667, 0.1663], ["Ga", 0.3333, 0.5, 0.1663], ["Ga", 0.5, 0.8333, 0.1663], ["Ga", 0.5, 0.3333, 0.1663], ["Ga", 0.6667, 0.6667, 0.1663], ["Ga", 0.8333, 1.0, 0.1663], ["Ga", 0.6667, 0.1667, 0.1663], ["Ga", 0.8333, 0.5, 0.1663], ["Ga", 0.0, 0.8333, 0.1663], ["Ga", 1.0, 0.3333, 0.1663], ["N", 0.0, 0.5, 0.1799], ["N", 0.1667, 0.8333, 0.1799], ["N", 0.0, 0.0, 0.1799], ["N", 0.1667, 0.3333, 0.1799], ["N", 0.3333, 0.6667, 0.1799], ["N", 0.3333, 0.1667, 0.1799], ["N", 0.5, 0.5, 0.1799], ["N", 0.6667, 0.8333, 0.1799], ["N", 0.5, 0.0, 0.1799], ["N", 0.6667, 0.3333, 0.1799], ["N", 0.8333, 0.6667, 0.1799], ["N", 0.8333, 0.1667, 0.1799], ["Ga", 0.0, 0.5, 0.2217], ["Ga", 0.1667, 0.8333, 0.2217], ["Ga", 0.0, 0.0, 0.2217], ["Ga", 0.1667, 0.3333, 0.2217], ["Ga", 0.3333, 0.6667, 0.2217], ["Ga", 0.3333, 0.1667, 0.2217], ["Ga", 0.5, 0.5, 0.2217], ["Ga", 0.6667, 0.8333, 0.2217], ["Ga", 0.5, 0.0, 0.2217], ["Ga", 0.6667, 0.3333, 0.2217], ["Ga", 0.8333, 0.6667, 0.2217], ["Ga", 0.8333, 0.1667, 0.2217], ["N", 0.1667, 0.6667, 0.2354], ["N", 0.3333, 1.0, 0.2354], ["N", 0.1667, 0.1667, 0.2354], ["N", 0.3333, 0.5, 0.2354], ["N", 0.5, 0.8333, 0.2354], ["N", 0.5, 0.3333, 0.2354], ["N", 0.6667, 0.6667, 0.2354], ["N", 0.8333, 1.0, 0.2354], ["N", 0.6667, 0.1667, 0.2354], ["N", 0.8333, 0.5, 0.2354], ["N", 0.0, 0.8333, 0.2354], ["N", 1.0, 0.3333, 0.2354], ["H", 0.3333, 1.0, 0.2571], ["H", 0.1667, 0.1667, 0.2571], ["H", 0.3333, 0.5, 0.2571], ["H", 0.5, 0.8333, 0.2571], ["H", 0.6667, 0.6667, 0.2571], ["H", 0.6667, 0.1667, 0.2571], ["H", 0.8333, 0.5, 0.2571], ["H", 0.0, 0.8333, 0.2571], ["H", 1.0, 0.3333, 0.2571], ["O", 0.1432, 0.6971, 0.9205], ["Al", 0.4755, 0.2526, 0.6604], ["Al", 0.8087, 0.3093, 0.7509], ["Si", 0.8367, 0.0026, 0.6492], ["O", 0.3199, 0.0992, 0.9092], ["O", 0.1911, 0.5032, 0.7712], ["O", 0.6631, 0.8162, 0.9634], ["Al", 0.5586, 0.6403, 0.8378], ["Al", 0.0172, 0.5327, 0.6692], ["O", 0.4353, 0.6267, 0.6842], ["O", 0.4329, 0.452, 0.7587], ["O", 0.4474, 0.013, 0.8139], ["O", 0.3121, 0.1668, 0.6385], ["O", 0.4449, 0.9727, 0.6372], ["Al", 0.7852, 0.1933, 0.8174], ["Si", 0.5358, 0.6709, 0.9514], ["Al", 0.3647, 0.8614, 0.7582], ["O", 0.2253, 0.7456, 0.8537], ["N", 0.4305, 0.9236, 0.9366], ["Al", 0.3104, 0.9881, 0.9428], ["Si", 0.7403, 0.3259, 0.9254], ["O", 0.6035, 0.1891, 0.9118], ["Al", 0.5176, 0.7169, 0.6488], ["N", 0.8575, 0.0086, 0.6847], ["O", 0.4254, 0.7616, 0.7329], ["O", 0.1517, 0.4281, 0.9196], ["N", 0.1416, 0.8747, 0.9598], ["O", 0.4046, 0.191, 0.8478], ["Al", 0.7881, 0.0897, 0.7073], ["Al", 0.3419, 0.3289, 0.8457], ["N", 0.9279, 0.7772, 0.7704], ["Si", 0.0063, 0.9585, 0.7662], ["Si", 0.2993, 0.8052, 0.6517], ["Al", 0.0729, 0.1904, 0.807], ["N", 0.636, 0.5773, 0.8661], ["Si", 0.9849, 0.8489, 0.947], ["Al", 0.2767, 0.2455, 0.7084], ["N", 0.146, 0.1143, 0.6854], ["N", 0.979, 0.0181, 0.7357], ["O", 0.6486, 0.2733, 0.735], ["N", 0.0011, 0.4928, 0.9601], ["O", 0.974, 0.3599, 0.6803], ["O", 0.9511, 0.6694, 0.8624], ["O", 0.1543, 0.5558, 0.7209], ["Al", 0.0571, 0.3634, 0.7122], ["N", 0.4505, 0.4635, 0.8191], ["O", 0.3414, 0.421, 0.8798], ["Al", 0.9787, 0.6117, 0.9359], ["O", 0.1965, 0.6546, 0.6719], ["O", 0.8469, 0.1524, 0.6362], ["O", 0.6984, 0.1303, 0.6819], ["Si", 0.0888, 0.8085, 0.7824], ["Si", 0.1007, 0.7792, 0.8504], ["Al", 0.7547, 0.6992, 0.7826], ["Al", 0.2498, 0.3944, 0.7596], ["N", 0.6389, 0.2806, 0.6436], ["N", 0.9293, 0.0239, 0.7903], ["Si", 0.3776, 0.7778, 0.8671], ["O", 0.5089, 0.3827, 0.9188], ["O", 0.1921, 0.2532, 0.7807], ["Al", 0.9957, 0.9656, 0.8836], ["N", 0.4407, 0.9535, 0.8785], ["Si", 0.4878, 0.1659, 0.7266], ["N", 0.9837, 0.1119, 0.9031], ["Al", 0.8685, 0.0991, 0.7595], ["N", 0.6806, 0.8698, 0.6381], ["O", 0.1509, 0.9361, 0.8659], ["O", 0.2451, 0.2558, 0.9368], ["O", 0.1649, 0.2949, 0.6382], ["O", 0.9028, 0.5618, 0.6878], ["O", 0.5496, 0.5343, 0.9659], ["Si", 0.5064, 0.5229, 0.677], ["O", 0.699, 0.973, 0.7383], ["O", 0.4045, 0.8603, 0.6819], ["N", 0.4763, 0.7566, 0.8414], ["O", 0.4094, 0.3516, 0.6814], ["O", 0.6924, 0.369, 0.9572], ["O", 0.7075, 0.0088, 0.8223], ["Al", 0.0668, 0.1513, 0.9381], ["O", 0.1607, 0.9786, 0.7753], ["N", 0.8596, 0.6798, 0.9576], ["O", 0.3826, 0.2236, 0.7322], ["O", 0.0841, 0.7873, 0.8163], ["Al", 0.7915, 0.5794, 0.8778], ["O", 0.2104, 0.3516, 0.7219], ["O", 0.1566, 0.2247, 0.8415], ["O", 0.4793, 0.2598, 0.7935], ["Si", 0.9869, 0.992, 0.7006], ["O", 0.9405, 0.4502, 0.6362], ["Si", 0.1101, 0.5714, 0.7554], ["O", 0.8535, 0.1977, 0.8679], ["Al", 0.6814, 0.5266, 0.9414], ["O", 0.6577, 0.5185, 0.7743], ["Al", 0.0174, 0.8463, 0.6509], ["Al", 0.815, 0.931, 0.8227], ["Al", 0.3351, 0.0411, 0.8743], ["Al", 0.3115, 0.727, 0.9292], ["O", 0.1289, 0.4454, 0.8647], ["Al", 0.5144, 0.516, 0.895], ["Al", 0.5956, 0.5517, 0.7388], ["O", 0.5948, 0.6452, 0.9211], ["Si", 0.1573, 0.1544, 0.6501], ["Si", 0.2384, 0.4949, 0.8901], ["N", 0.5277, 0.5564, 0.6417], ["N", 0.6433, 0.5769, 0.7006], ["Si", 0.5742, 0.8256, 0.7506], ["O", 0.9605, 0.8354, 0.6881], ["N", 0.1804, 0.7439, 0.7648], ["O", 0.6688, 0.2513, 0.8275], ["N", 0.9045, 0.233, 0.7311], ["Al", 0.0266, 0.274, 0.8557], ["O", 0.9727, 0.8541, 0.9127], ["O", 0.3664, 0.7156, 0.6338], ["Si", 0.5045, 0.178, 0.8204], ["O", 0.9043, 0.9411, 0.8527], ["Si", 0.0204, 0.3761, 0.9417], ["O", 0.6398, 0.7229, 0.7545], ["O", 0.703, 0.7504, 0.8131], ["N", 0.0009, 0.0046, 0.6369], ["O", 0.6865, 0.0069, 0.9064], ["N", 0.1657, 0.8283, 0.6395], ["O", 0.5053, 0.8559, 0.7792], ["Si", 0.543, 0.0157, 0.9091], ["Al", 0.5261, 0.0408, 0.6705], ["N", 0.3526, 0.6658, 0.8949], ["O", 0.9694, 0.2617, 0.8197], ["Si", 0.495, 0.4133, 0.7893], ["Si", 0.8434, 0.1389, 0.9002], ["O", 0.0438, 0.2655, 0.9632], ["O", 0.8532, 0.6954, 0.6422], ["O", 0.9422, 0.4826, 0.7573], ["O", 0.466, 0.1406, 0.6898], ["Si", 0.3783, 0.2385, 0.932], ["Al", 0.5255, 0.9046, 0.8175], ["Al", 0.8164, 0.6489, 0.6818], ["N", 0.8639, 0.2723, 0.9244], ["Al", 0.3202, 0.683, 0.7006], ["O", 0.7846, 0.1891, 0.779], ["O", 0.9837, 0.9922, 0.96], ["N", 0.799, 0.4965, 0.9122], ["Al", 0.8114, 0.2805, 0.6562], ["N", 0.3991, 0.1608, 0.961], ["N", 0.3752, 0.6505, 0.9573], ["O", 0.4344, 0.0144, 0.74]]}, "structure_after_r2scan": {"lattice_angstrom": [[9.567, 5.524, 0.0], [-9.567, 5.524, 0.0], [0.0, 0.0, 46.858]], "sites_fractional": [["Ga", 0.9893, 0.494, 0.5987], ["Ga", 0.1648, 0.8328, 0.5989], ["Ga", 0.9988, 0.9988, 0.5957], ["Ga", 0.1651, 0.3305, 0.5995], ["Ga", 0.3311, 0.6671, 0.5949], ["Ga", 0.3309, 0.1655, 0.5973], ["Ga", 0.5024, 0.5048, 0.6027], ["Ga", 0.6685, 0.8384, 0.5978], ["Ga", 0.4958, 0.9978, 0.5987], ["Ga", 0.6603, 0.3274, 0.6039], ["Ga", 0.8271, 0.664, 0.6015], ["Ga", 0.8338, 0.1653, 0.5962], ["N", 0.1596, 0.662, 0.5852], ["N", 0.3311, 0.9998, 0.5845], ["N", 0.1663, 0.1661, 0.5839], ["N", 0.3327, 0.4983, 0.5862], ["N", 0.4996, 0.8353, 0.5835], ["N", 0.4988, 0.3358, 0.5873], ["N", 0.666, 0.6681, 0.5857], ["N", 0.8342, 0.0008, 0.5831], ["N", 0.6643, 0.1647, 0.5859], ["N", 0.8229, 0.4966, 0.5864], ["N", 0.9957, 0.8282, 0.5853], ["N", 0.001, 0.3334, 0.5849], ["Ga", 0.1649, 0.6658, 0.5433], ["Ga", 0.3331, 1.0, 0.5431], ["Ga", 0.167, 0.1671, 0.5427], ["Ga", 0.334, 0.4988, 0.544], ["Ga", 0.5011, 0.8348, 0.5426], ["Ga", 0.5013, 0.335, 0.5447], ["Ga", 0.6669, 0.6664, 0.5442], ["Ga", 0.833, 0.9998, 0.5422], ["Ga", 0.6657, 0.167, 0.5439], ["Ga", 0.8307, 0.4996, 0.5445], ["Ga", 0.9988, 0.8313, 0.5436], ["Ga", 0.001, 0.3339, 0.5433], ["N", 0.0, 0.5, 0.5297], ["N", 0.1667, 0.8333, 0.5297], ["N", 0.0, 0.0, 0.5297], ["N", 0.1667, 0.3333, 0.5297], ["N", 0.3333, 0.6667, 0.5297], ["N", 0.3333, 0.1667, 0.5297], ["N", 0.5, 0.5, 0.5297], ["N", 0.6667, 0.8333, 0.5297], ["N", 0.5, 0.0, 0.5297], ["N", 0.6667, 0.3333, 0.5297], ["N", 0.8333, 0.6667, 0.5297], ["N", 0.8333, 0.1667, 0.5297], ["Ga", 0.0, 0.5, 0.4879], ["Ga", 0.1667, 0.8333, 0.4879], ["Ga", 0.0, 0.0, 0.4879], ["Ga", 0.1667, 0.3333, 0.4879], ["Ga", 0.3333, 0.6667, 0.4879], ["Ga", 0.3333, 0.1667, 0.4879], ["Ga", 0.5, 0.5, 0.4879], ["Ga", 0.6667, 0.8333, 0.4879], ["Ga", 0.5, 0.0, 0.4879], ["Ga", 0.6667, 0.3333, 0.4879], ["Ga", 0.8333, 0.6667, 0.4879], ["Ga", 0.8333, 0.1667, 0.4879], ["N", 0.1667, 0.6667, 0.4743], ["N", 0.3333, 1.0, 0.4743], ["N", 0.1667, 0.1667, 0.4743], ["N", 0.3333, 0.5, 0.4743], ["N", 0.5, 0.8333, 0.4743], ["N", 0.5, 0.3333, 0.4743], ["N", 0.6667, 0.6667, 0.4743], ["N", 0.8333, 1.0, 0.4743], ["N", 0.6667, 0.1667, 0.4743], ["N", 0.8333, 0.5, 0.4743], ["N", 0.0, 0.8333, 0.4743], ["N", 1.0, 0.3333, 0.4743], ["Ga", 0.1667, 0.6667, 0.4325], ["Ga", 0.3333, 1.0, 0.4325], ["Ga", 0.1667, 0.1667, 0.4325], ["Ga", 0.3333, 0.5, 0.4325], ["Ga", 0.5, 0.8333, 0.4325], ["Ga", 0.5, 0.3333, 0.4325], ["Ga", 0.6667, 0.6667, 0.4325], ["Ga", 0.8333, 1.0, 0.4325], ["Ga", 0.6667, 0.1667, 0.4325], ["Ga", 0.8333, 0.5, 0.4325], ["Ga", 0.0, 0.8333, 0.4325], ["Ga", 1.0, 0.3333, 0.4325], ["N", 0.0, 0.5, 0.4188], ["N", 0.1667, 0.8333, 0.4188], ["N", 0.0, 0.0, 0.4188], ["N", 0.1667, 0.3333, 0.4188], ["N", 0.3333, 0.6667, 0.4188], ["N", 0.3333, 0.1667, 0.4188], ["N", 0.5, 0.5, 0.4188], ["N", 0.6667, 0.8333, 0.4188], ["N", 0.5, 0.0, 0.4188], ["N", 0.6667, 0.3333, 0.4188], ["N", 0.8333, 0.6667, 0.4188], ["N", 0.8333, 0.1667, 0.4188], ["Ga", 0.0, 0.5, 0.3771], ["Ga", 0.1667, 0.8333, 0.3771], ["Ga", 0.0, 0.0, 0.3771], ["Ga", 0.1667, 0.3333, 0.3771], ["Ga", 0.3333, 0.6667, 0.3771], ["Ga", 0.3333, 0.1667, 0.3771], ["Ga", 0.5, 0.5, 0.3771], ["Ga", 0.6667, 0.8333, 0.3771], ["Ga", 0.5, 0.0, 0.3771], ["Ga", 0.6667, 0.3333, 0.3771], ["Ga", 0.8333, 0.6667, 0.3771], ["Ga", 0.8333, 0.1667, 0.3771], ["N", 0.1667, 0.6667, 0.3634], ["N", 0.3333, 1.0, 0.3634], ["N", 0.1667, 0.1667, 0.3634], ["N", 0.3333, 0.5, 0.3634], ["N", 0.5, 0.8333, 0.3634], ["N", 0.5, 0.3333, 0.3634], ["N", 0.6667, 0.6667, 0.3634], ["N", 0.8333, 1.0, 0.3634], ["N", 0.6667, 0.1667, 0.3634], ["N", 0.8333, 0.5, 0.3634], ["N", 0.0, 0.8333, 0.3634], ["N", 1.0, 0.3333, 0.3634], ["H", 0.3333, 1.0, 0.3416], ["H", 0.1667, 0.1667, 0.3416], ["H", 0.3333, 0.5, 0.3416], ["H", 0.5, 0.8333, 0.3416], ["H", 0.6667, 0.6667, 0.3416], ["H", 0.6667, 0.1667, 0.3416], ["H", 0.8333, 0.5, 0.3416], ["H", 0.0, 0.8333, 0.3416], ["H", 1.0, 0.3333, 0.3416], ["Ga", 0.002, 0.5043, 0.9993], ["Ga", 0.164, 0.8372, 0.9985], ["Ga", 0.0033, 0.9998, 0.001], ["Ga", 0.1607, 0.33, 0.9999], ["Ga", 0.3374, 0.6641, 0.996], ["Ga", 0.3436, 0.1681, 0.9979], ["Ga", 0.5049, 0.5006, 0.004], ["Ga", 0.6695, 0.834, 0.0016], ["Ga", 0.4955, 0.9939, 0.9983], ["Ga", 0.6684, 0.3359, 0.9971], ["Ga", 0.8368, 0.6682, 0.9988], ["Ga", 0.8404, 0.1718, 0.0047], ["N", 0.173, 0.6716, 0.012], ["N", 0.3358, 0.9985, 0.0136], ["N", 0.1718, 0.1681, 0.012], ["N", 0.3304, 0.4949, 0.0131], ["N", 0.5008, 0.8341, 0.0133], ["N", 0.506, 0.3338, 0.0143], ["N", 0.6735, 0.6704, 0.0157], ["N", 0.8376, 0.004, 0.0138], ["N", 0.6667, 0.1653, 0.0102], ["N", 0.833, 0.4997, 0.0133], ["N", 0.9985, 0.8339, 0.0148], ["N", 0.0022, 0.3382, 0.0155], ["Ga", 0.1685, 0.6682, 0.0539], ["Ga", 0.3329, 0.999, 0.0549], ["Ga", 0.1684, 0.1674, 0.0546], ["Ga", 0.3323, 0.5, 0.055], ["Ga", 0.4987, 0.833, 0.0549], ["Ga", 0.5008, 0.3328, 0.0553], ["Ga", 0.669, 0.6674, 0.0561], ["Ga", 0.8338, 0.9992, 0.056], ["Ga", 0.6648, 0.1667, 0.0549], ["Ga", 0.8332, 0.5005, 0.0546], ["Ga", 0.9995, 0.8323, 0.0556], ["Ga", 0.0016, 0.3359, 0.0565], ["N", 0.0, 0.5, 0.0691], ["N", 0.1667, 0.8333, 0.0691], ["N", 0.0, 0.0, 0.0691], ["N", 0.1667, 0.3333, 0.0691], ["N", 0.3333, 0.6667, 0.0691], ["N", 0.3333, 0.1667, 0.0691], ["N", 0.5, 0.5, 0.0691], ["N", 0.6667, 0.8333, 0.0691], ["N", 0.5, 0.0, 0.0691], ["N", 0.6667, 0.3333, 0.0691], ["N", 0.8333, 0.6667, 0.0691], ["N", 0.8333, 0.1667, 0.0691], ["Ga", 0.0, 0.5, 0.1109], ["Ga", 0.1667, 0.8333, 0.1109], ["Ga", 0.0, 0.0, 0.1109], ["Ga", 0.1667, 0.3333, 0.1109], ["Ga", 0.3333, 0.6667, 0.1109], ["Ga", 0.3333, 0.1667, 0.1109], ["Ga", 0.5, 0.5, 0.1109], ["Ga", 0.6667, 0.8333, 0.1109], ["Ga", 0.5, 0.0, 0.1109], ["Ga", 0.6667, 0.3333, 0.1109], ["Ga", 0.8333, 0.6667, 0.1109], ["Ga", 0.8333, 0.1667, 0.1109], ["N", 0.1667, 0.6667, 0.1245], ["N", 0.3333, 1.0, 0.1245], ["N", 0.1667, 0.1667, 0.1245], ["N", 0.3333, 0.5, 0.1245], ["N", 0.5, 0.8333, 0.1245], ["N", 0.5, 0.3333, 0.1245], ["N", 0.6667, 0.6667, 0.1245], ["N", 0.8333, 1.0, 0.1245], ["N", 0.6667, 0.1667, 0.1245], ["N", 0.8333, 0.5, 0.1245], ["N", 0.0, 0.8333, 0.1245], ["N", 1.0, 0.3333, 0.1245], ["Ga", 0.1667, 0.6667, 0.1663], ["Ga", 0.3333, 1.0, 0.1663], ["Ga", 0.1667, 0.1667, 0.1663], ["Ga", 0.3333, 0.5, 0.1663], ["Ga", 0.5, 0.8333, 0.1663], ["Ga", 0.5, 0.3333, 0.1663], ["Ga", 0.6667, 0.6667, 0.1663], ["Ga", 0.8333, 1.0, 0.1663], ["Ga", 0.6667, 0.1667, 0.1663], ["Ga", 0.8333, 0.5, 0.1663], ["Ga", 0.0, 0.8333, 0.1663], ["Ga", 1.0, 0.3333, 0.1663], ["N", 0.0, 0.5, 0.1799], ["N", 0.1667, 0.8333, 0.1799], ["N", 0.0, 0.0, 0.1799], ["N", 0.1667, 0.3333, 0.1799], ["N", 0.3333, 0.6667, 0.1799], ["N", 0.3333, 0.1667, 0.1799], ["N", 0.5, 0.5, 0.1799], ["N", 0.6667, 0.8333, 0.1799], ["N", 0.5, 0.0, 0.1799], ["N", 0.6667, 0.3333, 0.1799], ["N", 0.8333, 0.6667, 0.1799], ["N", 0.8333, 0.1667, 0.1799], ["Ga", 0.0, 0.5, 0.2217], ["Ga", 0.1667, 0.8333, 0.2217], ["Ga", 0.0, 0.0, 0.2217], ["Ga", 0.1667, 0.3333, 0.2217], ["Ga", 0.3333, 0.6667, 0.2217], ["Ga", 0.3333, 0.1667, 0.2217], ["Ga", 0.5, 0.5, 0.2217], ["Ga", 0.6667, 0.8333, 0.2217], ["Ga", 0.5, 0.0, 0.2217], ["Ga", 0.6667, 0.3333, 0.2217], ["Ga", 0.8333, 0.6667, 0.2217], ["Ga", 0.8333, 0.1667, 0.2217], ["N", 0.1667, 0.6667, 0.2354], ["N", 0.3333, 1.0, 0.2354], ["N", 0.1667, 0.1667, 0.2354], ["N", 0.3333, 0.5, 0.2354], ["N", 0.5, 0.8333, 0.2354], ["N", 0.5, 0.3333, 0.2354], ["N", 0.6667, 0.6667, 0.2354], ["N", 0.8333, 1.0, 0.2354], ["N", 0.6667, 0.1667, 0.2354], ["N", 0.8333, 0.5, 0.2354], ["N", 0.0, 0.8333, 0.2354], ["N", 1.0, 0.3333, 0.2354], ["H", 0.3333, 1.0, 0.2571], ["H", 0.1667, 0.1667, 0.2571], ["H", 0.3333, 0.5, 0.2571], ["H", 0.5, 0.8333, 0.2571], ["H", 0.6667, 0.6667, 0.2571], ["H", 0.6667, 0.1667, 0.2571], ["H", 0.8333, 0.5, 0.2571], ["H", 0.0, 0.8333, 0.2571], ["H", 1.0, 0.3333, 0.2571], ["O", 0.1442, 0.6978, 0.9211], ["Al", 0.4713, 0.2508, 0.6606], ["Al", 0.8042, 0.3074, 0.7511], ["Si", 0.8329, 0.001, 0.6495], ["O", 0.3223, 0.0996, 0.9098], ["O", 0.1892, 0.5039, 0.7712], ["O", 0.664, 0.8151, 0.9634], ["Al", 0.557, 0.639, 0.8379], ["Al", 0.0116, 0.5306, 0.6693], ["O", 0.43, 0.6243, 0.6842], ["O", 0.4289, 0.4505, 0.7588], ["O", 0.446, 0.012, 0.8142], ["O", 0.3089, 0.1658, 0.6385], ["O", 0.4422, 0.9694, 0.6376], ["Al", 0.7815, 0.1918, 0.8172], ["Si", 0.5372, 0.6696, 0.9513], ["Al", 0.3616, 0.8602, 0.7585], ["O", 0.2264, 0.7478, 0.8546], ["N", 0.4354, 0.9256, 0.9383], ["Al", 0.3139, 0.9901, 0.9433], ["Si", 0.7424, 0.3264, 0.9257], ["O", 0.6052, 0.1892, 0.9125], ["Al", 0.5139, 0.7152, 0.649], ["N", 0.854, 0.0083, 0.6849], ["O", 0.4217, 0.7589, 0.733], ["O", 0.1532, 0.4266, 0.9198], ["N", 0.1454, 0.8794, 0.9604], ["O", 0.4032, 0.1897, 0.8482], ["Al", 0.7829, 0.0875, 0.7076], ["Al", 0.3397, 0.328, 0.8459], ["N", 0.9251, 0.776, 0.7708], ["Si", 0.0027, 0.9572, 0.7664], ["Si", 0.2945, 0.8019, 0.652], ["Al", 0.0696, 0.1896, 0.8073], ["N", 0.6374, 0.5774, 0.8661], ["Si", 0.9887, 0.8495, 0.9471], ["Al", 0.2711, 0.2439, 0.7089], ["N", 0.1422, 0.1122, 0.6855], ["N", 0.9749, 0.0162, 0.7358], ["O", 0.6438, 0.272, 0.735], ["N", 0.0028, 0.4921, 0.9603], ["O", 0.9681, 0.3585, 0.6805], ["O", 0.9512, 0.6686, 0.862], ["O", 0.1488, 0.5545, 0.7209], ["Al", 0.0514, 0.3618, 0.7125], ["N", 0.4475, 0.4627, 0.8193], ["O", 0.342, 0.4218, 0.88], ["Al", 0.9788, 0.6093, 0.9358], ["O", 0.1916, 0.6508, 0.6717], ["O", 0.8426, 0.1503, 0.6364], ["O", 0.6927, 0.1265, 0.682], ["Si", 0.0866, 0.8087, 0.7826], ["Si", 0.1018, 0.7807, 0.8505], ["Al", 0.7518, 0.6967, 0.7831], ["Al", 0.2464, 0.3937, 0.7599], ["N", 0.6352, 0.28, 0.6437], ["N", 0.9259, 0.0231, 0.7904], ["Si", 0.379, 0.7785, 0.8676], ["O", 0.5105, 0.3826, 0.9189], ["O", 0.1874, 0.2521, 0.7808], ["Al", 0.9945, 0.9655, 0.8838], ["N", 0.441, 0.9536, 0.8798], ["Si", 0.4827, 0.164, 0.7268], ["N", 0.9845, 0.1108, 0.9036], ["Al", 0.8652, 0.0985, 0.7599], ["N", 0.6774, 0.8677, 0.6381], ["O", 0.1509, 0.9368, 0.8662], ["O", 0.2469, 0.2543, 0.9378], ["O", 0.1621, 0.2937, 0.6382], ["O", 0.8977, 0.561, 0.6877], ["O", 0.5525, 0.5341, 0.966], ["Si", 0.5017, 0.5208, 0.6772], ["O", 0.6947, 0.9707, 0.7383], ["O", 0.3969, 0.8574, 0.6825], ["N", 0.4747, 0.7555, 0.8417], ["O", 0.4042, 0.3493, 0.6814], ["O", 0.6956, 0.3711, 0.9573], ["O", 0.7054, 0.0081, 0.8225], ["Al", 0.0685, 0.1501, 0.9384], ["O", 0.1578, 0.9785, 0.7752], ["N", 0.8638, 0.6797, 0.9574], ["O", 0.377, 0.2209, 0.7323], ["O", 0.0877, 0.7903, 0.8164], ["Al", 0.7921, 0.5782, 0.8776], ["O", 0.205, 0.3501, 0.7221], ["O", 0.1545, 0.2266, 0.8418], ["O", 0.476, 0.2577, 0.7937], ["Si", 0.9826, 0.9903, 0.7009], ["O", 0.9366, 0.4477, 0.6361], ["Si", 0.1061, 0.5706, 0.7557], ["O", 0.8545, 0.1983, 0.8687], ["Al", 0.6832, 0.5274, 0.9411], ["O", 0.6538, 0.516, 0.7744], ["Al", 0.0137, 0.8446, 0.6512], ["Al", 0.8123, 0.9299, 0.8232], ["Al", 0.3352, 0.0405, 0.8747], ["Al", 0.3123, 0.7275, 0.9296], ["O", 0.1294, 0.4481, 0.8652], ["Al", 0.5158, 0.5152, 0.895], ["Al", 0.5918, 0.5496, 0.7391], ["O", 0.5976, 0.6438, 0.9213], ["Si", 0.1541, 0.1534, 0.6504], ["Si", 0.2396, 0.4958, 0.8903], ["N", 0.5235, 0.5546, 0.6419], ["N", 0.6378, 0.5747, 0.7008], ["Si", 0.5707, 0.8236, 0.7507], ["O", 0.9547, 0.8337, 0.688], ["N", 0.1765, 0.7434, 0.7644], ["O", 0.6669, 0.251, 0.8278], ["N", 0.8993, 0.2309, 0.7313], ["Al", 0.0257, 0.2779, 0.8556], ["O", 0.9765, 0.8559, 0.9128], ["O", 0.3627, 0.7135, 0.634], ["Si", 0.5023, 0.1768, 0.8207], ["O", 0.9037, 0.9411, 0.8529], ["Si", 0.0222, 0.3754, 0.9418], ["O", 0.6364, 0.7211, 0.7546], ["O", 0.7009, 0.7499, 0.8133], ["N", 0.9974, 0.0036, 0.6371], ["O", 0.6879, 0.0063, 0.9072], ["N", 0.1618, 0.826, 0.6395], ["O", 0.5028, 0.8547, 0.7792], ["Si", 0.5451, 0.0161, 0.91], ["Al", 0.5196, 0.0364, 0.6712], ["N", 0.3539, 0.6665, 0.8955], ["O", 0.9658, 0.2613, 0.8198], ["Si", 0.491, 0.4113, 0.7897], ["Si", 0.8448, 0.138, 0.9007], ["O", 0.0448, 0.2645, 0.9636], ["O", 0.8499, 0.6945, 0.642], ["O", 0.9383, 0.4804, 0.7578], ["O", 0.4614, 0.1389, 0.69], ["Si", 0.3811, 0.2391, 0.9325], ["Al", 0.5235, 0.9027, 0.8178], ["Al", 0.8102, 0.6472, 0.6818], ["N", 0.8646, 0.2708, 0.9252], ["Al", 0.3144, 0.6796, 0.701], ["O", 0.779, 0.1866, 0.779], ["O", 0.9844, 0.9912, 0.9603], ["N", 0.8014, 0.4964, 0.9122], ["Al", 0.8061, 0.2775, 0.6565], ["N", 0.4047, 0.1631, 0.9615], ["N", 0.3756, 0.648, 0.9574], ["O", 0.4306, 0.0119, 0.7397]]}, "definitions": "The barrier for holes is the channel's valence edge less the insulator's, and that for electrons is the insulator's conduction edge less the channel's. By our own rule, the glass's valence edge passes over one filled level for every 20 anions, which in oxides usually puts it 0.2 to 0.7 eV under the highest, and with nitrogen can put it further. Its conduction edge passes over up to as many empty levels that are spread over fewer than ten atoms.", "run_times": ["r²SCAN and HSE06 on the channel's crystal (4 atoms): 11 s on 16 vCPUs (Intel Xeon).", "melt, quench and vibrations of the glass with PET-MAD, 6 runs (124 atoms): 3,126 to 3,215 s each on 4 vCPUs (AMD EPYC).", "r²SCAN relaxation of the glass in the DFT code, 6 runs (124 atoms): 217 to 723 s each on 16 vCPUs (AMD EPYC).", "levels of the glass in the DFT code, once with HSE06 and twice with dielectric-dependent PBE0, 6 runs (124 atoms): 172 to 326 s each on 16 vCPUs (AMD EPYC, Intel Xeon).", "melt and quench of the insulator on the channel with PET-MAD, 10 runs (312 atoms): 786 to 1,884 s each on 16 vCPUs (AMD EPYC, Intel Xeon).", "r²SCAN relaxation of the stack in the DFT code, 10 runs (402 atoms): 315 to 1,106 s each on 16 vCPUs (AMD EPYC, Intel Xeon)."]}